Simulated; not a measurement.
{"formula": "Ba3Si4P6", "space_group": "P2_1/m", "property": "surface energy and band edges", "of": {"face": "(0 0 1)", "termination": "2 P, with Ba at 0.57 Å beneath it as cut"}, "method": {"name": "r²SCAN on a slab, with HSE06 for the band edges that are marked so", "program": "dft", "known_error": "In our tests on ten faces, ionisation energies were on average 0.4 eV off in HSE06 and 0.8 in r²SCAN, and up to 1.1 and 1.7 too low (MgO), and seven faces' affinities 0.3 and 0.4 eV off on average, and up to 0.9 and 1.2; the surface energy is untested."}, "notes": ["The cut breaks 14.5 Ba–P (3.18 to 3.29 Å) bonds per nm², for the two new faces together.", "The slab is bare and stoichiometric. A learned potential (PET-OMat) chose its cut and starting positions, from which r²SCAN relaxed it, with its middle held. A reconstruction may have been missed."], "values": {"surface_energy_J_per_m2": 0.65, "ionisation_energy_eV": 4.38, "electron_affinity_eV": 3.69, "ionisation_energy_hse06_eV": 4.62, "electron_affinity_hse06_eV": 3.54, "gap_at_face_eV": 0.69, "tensile_surface_stress_averaged_over_directions_N_per_m": 1.1, "outer_atoms_move_out_from_slab_middle_A": {"P": 0.08}}, "structure": {"cell": {"a": 7.548, "b": 7.334, "c": 11.597, "beta": 99.36}, "sites": [["Ba", "2e", 0.0016, 0.25, 0.0062], ["Ba", "2e", 0.4124, 0.25, 0.6481], ["Ba", "2e", 0.9083, 0.25, 0.6371], ["Si", "2e", 0.3228, 0.25, 0.2974], ["Si", "2e", 0.8261, 0.25, 0.2974], ["Si", "4f", 0.4773, 0.5785, 0.9097], ["P", "2e", 0.1036, 0.25, 0.413], ["P", "2e", 0.6031, 0.25, 0.4133], ["P", "4f", 0.2024, 0.5022, 0.8178], ["P", "4f", 0.2936, 0.0023, 0.1822]], "relaxed_in": "r²SCAN", "starting_structure": "a measured one from the Crystallography Open Database", "slab": {"atoms": 52, "thickness_A": 22.9, "surface_cell": {"a": 7.33, "b": 7.55, "gamma": 90.0}}}, "ground_state": {"method": "r²SCAN", "program": "dft", "energy_above_hull_meV_per_atom": 0, "magnetic_order": "none"}, "notes_on_the_results": {"notes": ["The remaining notes are on the crystal's structure and ground state.", "At its size, the gap in r²SCAN is typically 20 to 40% too narrow, by our tests, and can be under half the real one."]}, "run_times": {"this_property": ["The learned potential PET-OMat, first guess at the structure, which DFT may not use (26 atoms): 7 s on 4 vCPUs (Intel Xeon).", "The learned potential PET-OMat, screening and relaxations of candidate slabs, 4 runs: from 50 s (at most 128 atoms, 1 face) to 5.1 min (at most 128 atoms, 13 faces) on 16 vCPUs, summing to 12 min.", "r²SCAN relaxation in a fixed cell, 7 runs (cell with vacuum): from 13 s (26 atoms, 9 k-points, 4 steps) to 76 s (78 atoms, 15 k-points, 6 steps) on 16 vCPUs (AMD EPYC), summing to 4.7 min.", "r²SCAN single point, 11 runs: from 10 s (26 atoms, 48 k-points) to 1.8 min (78 atoms, 32 k-points, cell with vacuum) on 16 vCPUs (AMD EPYC), summing to 6.5 min.", "r²SCAN single point (26 atoms, 9 k-points, cell with vacuum): 24 s on 4 vCPUs (AMD EPYC).", "HSE06 single point with band energies (26 atoms, 24 k-points, bands at 1 k-point): 32 s on 32 vCPUs (AMD EPYC).", "r²SCAN single point with band energies (26 atoms, 24 k-points, bands at 1 k-point): 21 s on 4 vCPUs (AMD EPYC).", "r²SCAN single point with band energies, 3 runs: from 9 s (26 atoms, 32 k-points, bands at 1 k-point) to 97 s (78 atoms, 12 k-points, bands at 14 k-points, cell with vacuum) on 16 vCPUs (AMD EPYC), summing to 2.6 min.", "HSE06 single point, 3 runs (cell with vacuum): from 3.5 min (26 atoms, 9 k-points) to 86 min (52 atoms, 6 k-points) on 16 vCPUs (AMD EPYC), summing to 2.0 h.", "Together these used 39 vCPU-hours.", "These runs were for 3 cuts of its faces together."]}}